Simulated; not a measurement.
{"property": "binding energies and charge levels of a defect pair", "host": "zinc-blende GaP", "formula": "GaP", "space_group": "F-43m", "defect": "Mg on a site of Ga next to a vacancy of Ga", "symbol": "Mg_Ga–v_Ga", "method": "The defects' values and the gaps are calculated by DFT, and not measured. The main ones are the hybrid HSE06's, with r²SCAN's beside them where those were obtained. The program is the DFT code (and for some runs version 0.2.0), a plane-wave PAW code, at 420 eV, with one mean-value k-point in each supercell. In every functional the cell is held at r²SCAN's lattice, and the host's sites and the distances between them are r²SCAN's. At each charge r²SCAN relaxed many starts in the small cell (sites, bonds made or broken, spins and random moves), and the best of those in the main cell. HSE06 then relaxed the best few at the charges that might be stable, with further starts where a carrier might settle on one atom. In the main cell the lowest states' energies add r²SCAN's change from that k-point to a 2×2×2 mesh. Charged cells have Kumagai and Oba's correction (Phys. Rev. B 89, 195205), by our own code, with the static permittivity. Band edges are the perfect crystal's in the same functional, a hybrid's from a coarse mesh plus r²SCAN's change to a fine one, and they aren't shifted to the measured gap. As a check of the size, r²SCAN's lowest structures were relaxed again in the large cell. There is no spin–orbit coupling, dispersion term or vibrational energy. Each run's spin is collinear and fixed. Open shells with no net spin were tried only on dangling bonds in a covalent crystal, or where some moments had turned over by themselves. Holes on separate anions were mostly tried only with parallel spins, so their net spin is undecided.", "known_error": "Against 60 measured levels of pairs, most of them in Si and none a deep one in an oxide, this method's HSE06 missed by 0.09 eV on average and by at most 0.42, so close levels or spins may be in the wrong order, and 14 of the 60 came out metastable or at or beyond a band's edge. Against 18 measured binding energies HSE06 missed by 0.21 eV on average and by at most 0.74, nearly always binding too strongly. Other functionals' values weren't checked against measurements. Levels in wide-gap oxides and nitrides are probably less sure, since they move with the share of exact exchange. The large cell moved about 95% of r²SCAN's levels and bindings by 0.09 eV or less, though it tends to move a layered host's further. Searching 61 defects again, with three times the random moves, found a lower state in HSE06 for 5 of them, by 0.2 to 0.5 eV, and at 7 of 183 stable charges.", "definitions": "The two parts are nearest neighbours of their kinds of site, and an interstitial lies beside its partner or on an atom beside it. A binding energy is the separate parts' energy less the pair's, so it's positive where they attract. At a fixed charge the parts share it in the cheapest way that their counted states allow, which may leave a hole (h⁺) or an electron (e⁻) to the crystal. At a given Fermi level each has its own stable charge, and electrons come and go at that level. A neutral defect is the lowest of its neutral state and its charged ones with their carriers given to the crystal, at the band's edge or self-trapped. Each charge has the lowest sites, shape and spin that were found for it, so a level may join states on unlike sites. Levels are thermodynamic. Stable charges, structures and unlabelled values are HSE06's. A level at or just beyond an edge is of a localised state, and may lie inside the real gap, above all where HSE06's is too narrow. Another functional's values are for the same charges, from its own valence band, and may lie outside its own gap. They're left out where no such state was obtained in it, or its lowest isn't counted. A state isn't counted if a carrier has over 30% of its weight spread on the far half of the atoms, so shallow, hydrogen-like levels are missing, and such a donor or acceptor shows as charged across the gap. Nor is one in which the host breaks down at an extreme charge, by joining its anions with more holes than the parts bring or by further atoms leaving their sites, though most that have a milder charge's shape do count, as do most pairs with v_O at +2. Such states weren't searched in full. A state's energy is its cell's less the perfect cell's, with its electrons exchanged at the valence band's top and no reservoir for its atoms. Its nearest atoms are in Å from its middle. An atom's moment is the spin in its share of the cell, which can be a neighbour's dangling bond's. A small v is a vacancy.", "notes_with_values_in_HSE06_unless_they_name_another_method": ["Some of these results are doubtful; see the notes after them."], "band_gap_eV": {"HSE06": 2.24, "r2SCAN": 1.84}, "binding_energies": {"at_fixed_charge": [{"reaction": "Mg_Ga(-1) + v_Ga(0) + h⁺ → Mg_Ga–v_Ga(0)", "binding_eV": {"HSE06": 0.86}}, {"reaction": "Mg_Ga(-1) + v_Ga(0) → Mg_Ga–v_Ga(-1)", "binding_eV": {"HSE06": 0.43, "r2SCAN": 0.23, "r2SCAN_in_the_large_cell": 0.23}}, {"reaction": "Mg_Ga(-1) + v_Ga(-1) → Mg_Ga–v_Ga(-2)", "binding_eV": {"HSE06": 0.26, "r2SCAN": 0.03, "r2SCAN_in_the_large_cell": 0.03}}, {"reaction": "Mg_Ga(-1) + v_Ga(-2) → Mg_Ga–v_Ga(-3)", "binding_eV": {"HSE06": -0.35, "r2SCAN": -0.35, "r2SCAN_in_the_large_cell": -0.36}}, {"reaction": "Mg_Ga(-1) + v_Ga(-3) → Mg_Ga–v_Ga(-4)", "binding_eV": {"HSE06": -0.94, "r2SCAN": -0.92, "r2SCAN_in_the_large_cell": -0.93}}], "by_fermi_level_in_HSE06": [{"fermi_level": "the valence band's top", "reaction": "Mg_Ga(-1) + v_Ga(0) → Mg_Ga–v_Ga(0) + e⁻", "doubt": "Undecided, since in HSE06 it would move by +1.7 eV with the rearranged states that aren't counted.", "binding_eV": {"HSE06": 0.86}}, {"fermi_level": "mid-gap", "reaction": "Mg_Ga(-1) + v_Ga(-3) → Mg_Ga–v_Ga(-2) + 2 e⁻", "binding_eV": {"HSE06": -0.1}}, {"fermi_level": "the conduction band's bottom", "reaction": "Mg_Ga(-1) + v_Ga(-3) → Mg_Ga–v_Ga(-4)", "binding_eV": {"HSE06": -0.94}}], "between_neutral_defects_in_HSE06": {"binding_eV": {"HSE06": 0.86}, "with_their_carriers_in_the_crystal": ["Mg_Ga(-1)"]}, "further_apart_in_r2SCAN": {"charge": -4, "about": "Some pairings beyond nearest neighbours, on the nearest pair's kinds of site, each relaxed once at its spin, with no search. A negative energy means that it's bound more strongly.", "pairings": [{"sites_apart_Å": 5.45, "energy_above_the_nearest_pair_eV": {"r2SCAN": -0.27}}]}}, "stable_charges_in_HSE06": [0, -1, -2, -3, -4], "charge_transition_levels": [{"transition": "(0/-1)", "above_valence_band_eV": {"HSE06": 0.43, "r2SCAN": 0.24, "r2SCAN_in_the_large_cell": 0.23}, "below_conduction_band_in_HSE06_eV": 1.8}, {"transition": "(-1/-2)", "above_valence_band_eV": {"HSE06": 0.75, "r2SCAN": 0.56, "r2SCAN_in_the_large_cell": 0.56}, "below_conduction_band_in_HSE06_eV": 1.49}, {"transition": "(-2/-3)", "above_valence_band_eV": {"HSE06": 1.38, "r2SCAN": 1.0, "r2SCAN_in_the_large_cell": 1.01}, "below_conduction_band_in_HSE06_eV": 0.86}, {"transition": "(-3/-4)", "above_valence_band_eV": {"HSE06": 1.7, "r2SCAN": 1.46, "r2SCAN_in_the_large_cell": 1.47}, "below_conduction_band_in_HSE06_eV": 0.54}], "parts_alone": {"Mg_Ga": {"stable_charges_in_HSE06": [-1], "charge_transition_levels": []}, "v_Ga": {"stable_charges_in_HSE06": [0, -1, -2, -3], "charge_transition_levels": [{"transition": "(0/-1)", "above_valence_band_eV": {"HSE06": 0.58, "r2SCAN": 0.36, "r2SCAN_in_the_large_cell": 0.35}, "below_conduction_band_in_HSE06_eV": 1.65}, {"transition": "(-1/-2)", "above_valence_band_eV": {"HSE06": 0.78, "r2SCAN": 0.61, "r2SCAN_in_the_large_cell": 0.62}, "below_conduction_band_in_HSE06_eV": 1.46}, {"transition": "(-2/-3)", "above_valence_band_eV": {"HSE06": 1.1, "r2SCAN": 0.89, "r2SCAN_in_the_large_cell": 0.9}, "below_conduction_band_in_HSE06_eV": 1.13}]}}, "states": [{"method": "HSE06, with r²SCAN's change to the finer mesh in its energy", "charge": 0, "stable_for_fermi_levels_eV": [0.0, 0.43], "net_spin_μB": 2, "structure": "One Mg lies 0.33 Å from a 4-fold site of Ga, with 4 P at 2.46 to 2.85 Å. A 4-fold site of Ga is empty, 3.52 Å from the Mg. Of the host's other atoms, these have drawn together: P–P from 3.85 to 2.36 Å. Its largest moments, in μB, are 0.64 on P, 0.64 on P and 0.12 on P.", "energy_eV": {"HSE06": 5648.355}, "of_which_Kumagai_Oba_correction_eV": 0, "nearest_atoms": ["Mg 1.25 0.02 1.25", "P -0.57 1.25 -0.57", "P -2.24 1.42 -2.24", "P 2.87 -1.40 0.05", "P 0.05 -1.40 2.87", "P -2.66 -1.45 0.20", "P 0.20 -1.45 -2.66", "P 2.78 1.34 2.78"], "next_state_found": {"method": "HSE06, with r²SCAN's change to the finer mesh in its energy", "higher_by_eV": {"HSE06": 0.01}, "net_spin_μB": 0, "structure": "One Mg lies 0.36 Å from a 4-fold site of Ga, with 4 P at 2.46 to 2.81 Å. A 4-fold site of Ga is empty, 3.50 Å from the Mg. Of the host's other atoms, these have drawn together: P–P from 3.85 to 2.36 Å. Its largest moments, in μB, are -0.64 on P and 0.64 on P. With opposed moments it may be a broken-symmetry stand-in, in which case the true spin state and the gaps to other spins may differ."}}, {"method": "HSE06, with r²SCAN's change to the finer mesh in its energy", "charge": -1, "stable_for_fermi_levels_eV": [0.43, 0.75], "net_spin_μB": 1, "structure": "One Mg lies 0.42 Å from a 4-fold site of Ga, with 4 P at 2.47 to 2.74 Å. A 4-fold site of Ga is empty, 3.43 Å from the Mg. Of the host's other atoms, these have drawn together: P–P from 3.85 to 2.39 Å. Its largest moments, in μB, are 0.65 on P.", "energy_eV": {"HSE06": 5648.789}, "of_which_Kumagai_Oba_correction_eV": 0.182, "nearest_atoms": ["Mg -1.22 -0.02 1.21", "P 0.52 -1.34 -0.44", "P 2.19 -1.42 -2.15", "P -0.03 1.32 -2.45", "P -2.87 1.42 0.06", "P -0.08 1.40 2.89", "P 2.63 1.46 0.23", "P -2.78 -1.33 2.79"], "next_state_found": {"method": "HSE06, with r²SCAN's change to the finer mesh in its energy", "higher_by_eV": {"HSE06": 0.04}, "net_spin_μB": 1, "structure": "One Mg lies 0.43 Å from a 4-fold site of Ga, with 4 P at 2.47 to 2.73 Å. A 4-fold site of Ga is empty, 3.42 Å from the Mg. Of the host's other atoms, these have drawn together: P–P from 3.85 to 2.38 Å. Its largest moments, in μB, are 0.38 on P and 0.26 on P."}}, {"method": "HSE06, with r²SCAN's change to the finer mesh in its energy", "charge": -2, "stable_for_fermi_levels_eV": [0.75, 1.38], "net_spin_μB": 0, "structure": "One Mg lies 0.46 Å from a 4-fold site of Ga, with 4 P at 2.47 to 2.71 Å. A 4-fold site of Ga is empty, 3.39 Å from the Mg. Of the host's other atoms, these have drawn together: P–P from 3.85 to 2.38 Å.", "energy_eV": {"HSE06": 5649.541}, "of_which_Kumagai_Oba_correction_eV": 0.561, "nearest_atoms": ["Mg -1.20 -0.01 1.20", "P 0.45 -1.37 -0.46", "P 2.14 -1.43 -2.14", "P -0.07 1.28 -2.46", "P 2.46 1.29 0.08", "P -0.07 1.41 2.88", "P -2.89 1.40 0.07", "P -2.79 -1.33 2.79"], "next_state_found": {"method": "HSE06, with r²SCAN's change to the finer mesh in its energy", "higher_by_eV": {"HSE06": 0.18}, "net_spin_μB": 0, "structure": "One Mg lies between the sites, with 5 P at 2.48 to 2.74 Å and 2 Ga at 2.97 Å. One P lies between the sites, with 1 P at 2.32 Å, 2 Ga at 2.41 Å and 1 Mg at 2.48 Å. A 4-fold site of Ga is empty, 2.11 Å from the Mg and 1.79 Å from the P. A 4-fold site of Ga is empty, 2.00 Å from the Mg and 3.31 Å from the P. A 4-fold site of P is empty, 2.08 Å from the Mg and 1.02 Å from the P. Those two atoms are 2.48 Å apart."}}, {"method": "HSE06, with r²SCAN's change to the finer mesh in its energy", "charge": -3, "stable_for_fermi_levels_eV": [1.38, 1.7], "net_spin_μB": 1, "structure": "One Mg lies on a 4-fold site of Ga, with 4 P at 2.47 to 2.54 Å. A 4-fold site of Ga is empty, 3.59 Å from the Mg. Its largest moments, in μB, are 0.42 on P and 0.24 on P.", "energy_eV": {"HSE06": 5650.922}, "of_which_Kumagai_Oba_correction_eV": 1.152, "nearest_atoms": ["Mg 1.27 1.27 0.01", "P -0.23 -0.22 1.37", "P -2.43 -2.43 1.31", "P -2.51 -0.01 -1.26", "P -0.01 -2.51 -1.27", "P 2.84 0.01 -1.43", "P 0.01 2.84 -1.43", "P 2.79 2.79 1.36"], "next_state_found": {"method": "HSE06", "higher_by_eV": {"HSE06": 0.52}, "net_spin_μB": 1, "structure": "One Mg lies between the sites, with 5 P at 2.42 to 2.67 Å and 2 Ga at 2.93 Å. A 4-fold site of Ga is empty, 2.09 Å from the Mg. A 4-fold site of Ga is empty, 2.08 Å from the Mg. The two empty sites are 3.85 Å apart. Its largest moments, in μB, are 0.72 on P."}}, {"method": "HSE06, with r²SCAN's change to the finer mesh in its energy", "charge": -4, "stable_for_fermi_levels_eV": [1.7, 2.24], "net_spin_μB": 0, "structure": "One Mg lies on a 4-fold site of Ga, with 4 P at 2.44 to 2.51 Å. A 4-fold site of Ga is empty, 3.66 Å from the Mg.", "energy_eV": {"HSE06": 5652.617}, "of_which_Kumagai_Oba_correction_eV": 1.946, "nearest_atoms": ["Mg -1.29 0.04 -1.30", "P 0.20 1.26 0.20", "P 2.53 1.18 2.53", "P 2.52 -1.29 0.04", "P 0.04 -1.29 2.52", "P -2.82 -1.46 -0.01", "P -0.01 -1.46 -2.82", "P -2.81 1.35 -2.81"]}], "search": {"charges_tried": [-6, -5, -4, -3, -2, -1, 0, 1, 2, 3, 4], "r2SCAN_relaxations_in_the_small_cell": 464, "r2SCAN_relaxations_in_the_main_cell": 85, "HSE06_relaxations": 24}, "host_crystal": {"lattice": "relaxed in r²SCAN", "primitive_cell_Å": ["2.7255 -2.7255 0.0000", "-2.7255 0.0000 -2.7255", "2.7255 2.7255 0.0000"], "atoms_Å": ["Ga 0.0000 0.0000 0.0000", "P 1.3628 -1.3628 -1.3627"], "static_permittivity_in_r2SCAN_xx_yy_zz": [11.4, 11.4, 11.4], "supercells": {"small": {"atoms": 64, "nearest_image_Å": 10.9}, "main": {"atoms": 216, "nearest_image_Å": 16.4, "matrix": [[-3, -6, -3], [-3, 0, 3], [-3, 0, -3]], "k_point": [0.23, -0.23, -0.25]}, "large": {"atoms": 512, "nearest_image_Å": 21.8}}}, "notes_on_the_results": {"notes_with_values_in_HSE06_unless_they_name_another_method": ["Mg_Ga–v_Ga(0) is metastable: in r²SCAN the same atoms are 1.53 eV lower as another defect, which isn't counted and wasn't itself searched. There: One P lies on a 4-fold site of Ga, with 3 P at 2.25 to 2.27 Å. One Mg lies 0.47 Å from a 4-fold site of Ga, with 3 P at 2.51 to 2.53 Å and 2 Ga at 3.20 to 3.23 Å. A 4-fold site of P is empty, 2.38 Å from the P and 1.90 Å from the Mg. Those two atoms are 3.50 Å apart.", "Mg_Ga–v_Ga(0) has another spin within 0.1 eV, so its spin is undecided.", "Mg_Ga–v_Ga(-1) is metastable: in r²SCAN the same atoms are 0.53 eV lower as another defect, which isn't counted and wasn't itself searched. There: One P lies on a 4-fold site of Ga, with 3 P at 2.26 to 2.27 Å. One Mg lies 0.71 Å from a 4-fold site of Ga, with 3 P at 2.56 to 2.60 Å and 2 Ga at 2.95 Å. A 4-fold site of P is empty, 2.33 Å from the P and 1.66 Å from the Mg. Those two atoms are 3.32 Å apart. Its largest moments, in μB, are 0.21 on Ga and 0.21 on Ga.", "In HSE06, for Fermi levels from 0.00 to 1.02 eV, the atoms of Mg_Ga–v_Ga are lowest at the charge +2, by up to 2.87 eV, with an atom on or near another's site. That is taken as another defect and isn't counted, so the charges that are given as stable there are only metastable. There: One P lies on a 4-fold site of Ga, with 3 P at 2.25 Å. One Mg lies on a 4-fold site of Ga, with 3 P at 2.42 to 2.43 Å. A 4-fold site of P is empty, 2.31 Å from the P and 2.46 Å from the Mg. Those two atoms are 3.88 Å apart.", "Mg_Ga–v_Ga(+2) has a state in which atoms of the host have joined or left their sites to take the further holes, which isn't counted. It would lie under the less positive charges for a Fermi level below 0.22 eV.", "v_Ga(0) has another spin within 0.1 eV, so its spin is undecided.", "In r²SCAN, at some Fermi levels, the atoms of v_Ga are lower as another defect of charge +3, which isn't counted. There: One P lies on a 4-fold site of Ga, with 3 P at 2.26 Å. A 4-fold site of P is empty, 2.29 Å from the P.", "v_Ga(+2) has a state in which atoms of the host have joined or left their sites to take the further holes, which isn't counted. It would lie under the less positive charges for a Fermi level below 0.35 eV.", "v_Ga(+3) has a state in which atoms of the host have joined or left their sites to take the further holes, which isn't counted. It would lie under the less positive charges for a Fermi level below 0.40 eV."]}, "run_times": ["search of many r²SCAN relaxations, four at a time, in the small cell, 16 runs (63 to 64 atoms): 448 to 2,333 s each on 16 vCPUs (AMD EPYC, Intel Xeon).", "r²SCAN relaxation, in the main cell, 87 runs: 4 to 17 s each on one H100.", "HSE06 band edges, in the primitive cell (2 atoms): 6 s on 32 vCPUs (AMD EPYC).", "r²SCAN band edges, in the primitive cell, 2 runs (2 atoms): 5 to 24 s each on 32 vCPUs (AMD EPYC).", "HSE06 relaxation, in the main cell, 25 runs: 10 to 47 s each on one H100.", "r²SCAN single point, in the main cell on 2×2×2 k-points, 24 runs: 7 to 13 s each on one H100.", "r²SCAN single point, in the main cell, 9 runs: 4 to 6 s each on one H100.", "r²SCAN relaxation, in the large cell, 6 runs: 11 to 30 s each on one H100."]}